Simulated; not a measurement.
{"formula": "CoMnRuO6", "space_group": "P4_2nm", "property": "electric field gradients and quadrupole couplings", "method": {"name": "r²SCAN+U (U = 2.3 eV on Co and 1.7 eV on Mn)", "program": "dft", "known_error": "In our tests on 74 crystals, none a known magnet or with a U, 83 quadrupole couplings lay typically 10% from the measured ones, but small ones can be far off, and in four salts with nearly degenerate d orbitals Fe's Mössbauer splittings were mostly 1.6 to 3 times too large."}, "notes": ["The gradients are for atoms at rest. Vzz is the tensor's principal value of largest size. A coupling is the size of eQVzz/h, for the isotope's tabulated quadrupole moment Q (Stone, IAEA, INDC(NDS)-0833, 2021). A site's number counts its element's sites in the structure's order.", "The gradients are those of the magnetic state, whose order, uneven filling of the orbitals or slight distortion can give a site a gradient or an asymmetry that the structure's symmetry forbids. Where it makes a site's atoms differ, the largest is given. An NQR line leaves out the hyperfine field of that order, which would split it.", "The remaining notes are on the crystal's structure and ground state.", "r²SCAN+U can choose the wrong magnetic order, or give one to a crystal that really has none."], "caution": "Some of these results are doubtful; see the notes after them.", "values": {"sites": {"Co": {"Vzz_1e21_V_per_m2": -1.72, "asymmetry": 0.46, "Vzz_axis": "at right angles to c (towards a neighbouring O)", "isotope": "59Co", "quadrupole_coupling_size_MHz": 17.5, "highest_NQR_line_MHz": 3.66}, "Mn": {"Vzz_1e21_V_per_m2": -3.65, "asymmetry": 0.69, "isotope": "55Mn", "quadrupole_coupling_size_MHz": 29.1, "highest_NQR_line_MHz": 8.12}, "Ru": {"Vzz_1e21_V_per_m2": 19.3, "asymmetry": 1.0, "isotope": "101Ru", "quadrupole_coupling_size_MHz": 215, "highest_NQR_line_MHz": 56.9}, "O1": {"Vzz_1e21_V_per_m2": -5.92, "asymmetry": 0.46, "isotope": "17O", "quadrupole_coupling_size_MHz": 3.66, "highest_NQR_line_MHz": 1.06}, "O2": {"Vzz_1e21_V_per_m2": -6.63, "asymmetry": 0.46, "isotope": "17O", "quadrupole_coupling_size_MHz": 4.11, "highest_NQR_line_MHz": 1.19}, "O3": {"Vzz_1e21_V_per_m2": -7.19, "asymmetry": 0.41, "isotope": "17O", "quadrupole_coupling_size_MHz": 4.45, "highest_NQR_line_MHz": 1.29}}}, "structure": {"cell": {"a": 4.399, "c": 8.8}, "sites": [["Co", "2a", 0, 0, 0], ["Mn", "2a", 0, 0, 0.3343], ["Ru", "2a", 0, 0, 0.6661], ["O", "4c", 0.1942, 0.1942, 0.1665], ["O", "4c", 0.1961, 0.1961, 0.8364], ["O", "4c", 0.1977, 0.1977, 0.496]], "relaxed_in": "r²SCAN+U (U = 2.3 eV on Co and 1.7 eV on Mn)", "starting_structure": "a calculated one from the Alexandria database"}, "ground_state": {"method": "r²SCAN+U", "program": "dft", "energy_above_hull_meV_per_atom": 25, "magnetic_order": "ferrimagnetic"}, "notes_on_the_results": {"notes": ["By Löwdin's projections, Co's d orbitals hold 7.23 electrons, and dxy + dx²−y² − (dxz + dyz)/2 − dz² is −0.02, with z along the axis of Vzz. These counts move charge from anions to cations, so they compare only between sites with like neighbours, and to about 0.03 electron. A positive imbalance makes Vzz more positive, but uneven p orbitals, which aren't counted, often outweigh it.", "At Mn, Ru, O1, O2 and O3, a coarser mesh of k-points may change the gradient by up to a quarter, or by 0.04 × 10²¹ V/m² where it is small.", "Where the asymmetry is near 1, Vzz's sign and axis say little.", "The remaining notes are on the crystal's structure and ground state.", "The electrons with a U may settle in several states, and this is the lowest that a search found in this cell.", "The crystal comes out as a metal with its U, which suits insulators: a U favours moments, and an order of charges or orbitals that would open a gap can be missed.", "The ground state leaves out spin–orbit coupling, which is strong on Ru, and can change or remove the moments, and with them the order and any gap."]}, "run_times": {"this_property": ["r²SCAN+U single point with electric field gradients, 2 runs (18 atoms, spin-polarised): 54 s (512 k-points) and 70 s (1,000 k-points) on 16 vCPUs (AMD EPYC).", "r²SCAN+U single point (18 atoms, 512 k-points, spin-polarised): 49 s on 16 vCPUs (AMD EPYC).", "Together these used 46 vCPU-minutes."]}}